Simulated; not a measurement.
{"formula": "V3OF11", "space_group": "P-1", "property": "relaxed structure and formation energy", "method": {"name": "r²SCAN+U+rVV10 (U = 1 eV on V)", "program": "dft", "known_error": "On oxides and halides with a U in our tests, it missed measured formation enthalpies by 0.03 eV per atom and volumes by 2% on average; but in 131 F-rich crystals, r²SCAN+rVV10, mostly without a U, made every volume smaller than the measured one, by 6% on average. Its competing phases and elements may have used any of our builds. Put on one zero, their energies agreed within 0.13 meV per atom in nine of ten, but about one magnetic run in fifty ended in another state."}, "notes": ["The energies of the metals with a U, and of O₂, F₂ and Cl₂, each have a shift that is fitted to measured formation enthalpies.", "In our tests on fluorides of Cr and Co, the method favoured the metal's higher valence by about 0.2 eV per metal atom, which bears on the energy above the hull.", "A label such as V1 counts that element's sites, in the structure's order.", "The formation energy is relative to V's fitted energy, O₂'s fitted energy and F₂'s fitted energy.", "In our tests on five chlorides and bromides, the gap in r²SCAN with a U was up to 1.5 eV too narrow. We have tested no fluoride, whose gap may be several eV too narrow.", "r²SCAN+U+rVV10 can choose the wrong magnetic order, or give one to a crystal that really has none.", "A U can give moments to a compound with one d electron that really has none, as it does the metal SrVO₃, and VO₂, whose ions really pair."], "caution": "Some of these results are doubtful; see the notes after them.", "structure": {"cell": {"a": 4.956, "b": 5.35, "c": 13.87, "alpha": 81.57, "beta": 89.96, "gamma": 89.58}, "sites": [["V", "1a", 0, 0, 0], ["V", "1e", 0.5, 0.5, 0], ["V", "2i", 0.0221, 0.3603, 0.3356], ["V", "2i", 0.464, 0.1096, 0.6711], ["O", "2i", 0.2982, 0.8535, 0.7002], ["F", "2i", 0.1176, 0.3538, 0.2159], ["F", "2i", 0.1221, 0.6903, 0.5499], ["F", "2i", 0.122, 0.0193, 0.8824], ["F", "2i", 0.1809, 0.3332, 0.7008], ["F", "2i", 0.1897, 0.685, 0.0351], ["F", "2i", 0.2167, 0.0369, 0.3693], ["F", "2i", 0.3098, 0.1857, 0.0339], ["F", "2i", 0.3165, 0.5307, 0.3683], ["F", "2i", 0.3787, 0.5223, 0.8823], ["F", "2i", 0.3767, 0.1963, 0.5499], ["F", "2i", 0.3798, 0.8512, 0.22]], "relaxed_in": "r²SCAN+U+rVV10 (U = 1 eV on V)", "before_relaxation": {"source": "a calculated one from the Materials Project", "space_group": "P-1", "cell": {"a": 5.086, "b": 5.348, "c": 14.042, "alpha": 80.4, "beta": 89.98, "gamma": 89.82}, "sites": [["V", "1a", 0, 0, 0], ["V", "1e", 0.5, 0.5, 0], ["V", "2i", 0.0166, 0.3589, 0.3348], ["V", "2i", 0.4666, 0.1117, 0.6697], ["O", "2i", 0.2891, 0.8562, 0.6938], ["F", "2i", 0.0995, 0.368, 0.2139], ["F", "2i", 0.0991, 0.7018, 0.547], ["F", "2i", 0.1021, 0.0329, 0.8803], ["F", "2i", 0.1893, 0.3383, 0.6955], ["F", "2i", 0.1949, 0.6874, 0.0297], ["F", "2i", 0.2207, 0.0408, 0.3641], ["F", "2i", 0.3049, 0.1876, 0.0289], ["F", "2i", 0.3072, 0.5365, 0.3621], ["F", "2i", 0.3979, 0.535, 0.8802], ["F", "2i", 0.3994, 0.2109, 0.5475], ["F", "2i", 0.4001, 0.8657, 0.2173]]}}, "values": {"formation_energy_eV_per_atom": -2.874, "energy_above_hull_meV_per_atom": 13, "band_gap_eV": 1.82, "gap_is_direct": false, "least_direct_gap_eV": 1.84, "density_g_per_cm3": 3.45, "volume_Å3_per_atom": 12.12, "magnetic_order": "ferrimagnetic", "kind_of_order_is_decided_in_this_method": false, "net_moment_μB_per_formula_unit": 0.0, "dimensions_of_bonding": 2, "is_polar": false, "nearest_neighbours_Å": {"V–O": 1.6, "V–F": 1.73}, "neighbours": {"V1 and V2": "6 F at 1.73 to 1.93 Å [VF₆ octahedron, uneven bonds]", "V3": "5 F at 1.73 to 1.97 Å and 1 O at 2.07 Å [VF₅O octahedron, uneven bonds, angles 83 to 97°]", "V4": "1 O at 1.60 Å and 5 F (4 at 1.73 to 1.92 and 1 at 2.21 Å) [VOF₅ octahedron, uneven bonds, angles 77 to 103°]", "O": "2 V at 1.60 and 2.07 Å (145° apart)", "F1, F2, F3, F9, F10 and F11": "1 V at 1.73 to 1.74 Å", "F4, F5, F6 and F7": "2 V at 1.88 to 1.97 Å (136 to 149° apart)", "F8": "2 V at 1.82 and 2.21 Å (142° apart)"}, "shortest_distances_of_other_pairs_Å": {"V–V": 3.51}, "lowest_mixture_of_other_formulas": [{"formula": "VF4", "space_group": "P2_1/c", "share_of_atoms": 0.667, "formation_energy_eV_per_atom": -2.982}, {"formula": "VOF3", "space_group": "P2_1/c", "share_of_atoms": 0.333, "formation_energy_eV_per_atom": -2.7, "structure_is_from": "our own calculations"}], "energy_above_that_mixture_meV_per_atom": 13}, "notes_on_the_results": {"notes": ["DFT reaches this structure both by itself and after a learned potential has taken the relaxation's first steps. No distortion of lower symmetry was looked for, except any that an order of spins or orbitals brings, so the crystal may be unstable against one.", "The hull is built from a list of measured and predicted phases of these elements, in the same method. Most of those were relaxed by a learned potential and then loosely by DFT, which in a few left the potential's cell as it was. Where a further search of such a phase's structure and magnetic order ended lower and lowers the hull, that result counts.", "Through their 6 F, V1 and V2 each share corners with 4 V (V–F–V 142 to 143°). Through their 1 O and 5 F, V3 and V4 each share corners with 4 V (V–O/F–V 136 to 149°).", "The strongest bonds, judged by their lengths, form layers, and the shortest contact between those is F–F at 2.83 Å.", "Another structure of this formula, one from the Materials Project in space group Pc, lies 7 meV per atom below the crystal. That structure has a formation energy of −2.881 eV per atom and 12.1 Å³ per atom, and is listed with 30 atoms in its primitive cell. On its own mesh of k-points, that structure's gap is 2.0 eV in r²SCAN+U+rVV10 (a full calculation may find another magnetic order, and a gap that differs by about 1 eV).", "The magnetic order is undecided, since the lowest states are too close to rank with confidence. Its opposed V moments are equal, as in an antiferromagnet, and it counts as ferrimagnetic only because no symmetry relates their sites.", "Occupations of the d shells' natural orbitals, out of 1 for each spin, with U = 1 eV on V: V1, majority 0.98, 0.32, 0.23, 0.22, 0.21 and minority 0.29, 0.21, 0.19, 0.18, 0.09; V2, majority 0.98, 0.32, 0.23, 0.22, 0.21 and minority 0.29, 0.21, 0.19, 0.18, 0.09; V3, majority 0.97, 0.33, 0.24, 0.23, 0.22 and minority 0.29, 0.22, 0.20, 0.18, 0.10; V4, majority 0.37, 0.33, 0.32, 0.29, 0.22 and minority 0.36, 0.32, 0.29, 0.28, 0.22.", "The electrons with a U may settle in several states, and this is the lowest that a search found in this cell.", "The band gap is indirect, from a point near k = (0.24, 0.44, 0.41) to Γ. Both edges of the gap belong to the spin of the negative moments. The least direct gap within one spin lies at a point near k = (0.35, 0.4, 0.55). Here k is in the reciprocal axes of the conventional cell."]}, "run_times": {"relaxation_and_ground_state": ["The learned potential PET-OMat, first guess at the structure, which DFT may not use (30 atoms): 12 s on 4 vCPUs (AMD EPYC).", "r²SCAN+U+rVV10 single point, 29 runs: from 12 s (30 atoms, 16 k-points, spin-polarised, light settings) to 73 s (60 atoms, 16 k-points, spin-polarised, light settings) on 16 vCPUs, summing to 16 min.", "r²SCAN+U+rVV10 search for the lowest filling of the orbitals, 3 runs (30 atoms, 9 k-points, spin-polarised, light settings): 15 to 79 s each on 16 vCPUs, summing to 2.5 min.", "r²SCAN+U+rVV10 relaxation, 7 runs (spin-polarised): from 30 s (30 atoms, 32 k-points, 2 steps) to 2.7 min (30 atoms, 112 k-points, 5 steps) on 16 vCPUs (Intel Xeon), summing to 9.1 min.", "r²SCAN+U+rVV10 single point with band energies, 3 runs (30 atoms, 112 k-points, spin-polarised): from 93 s (bands at 30 k-points) to 2.5 min (bands at 103 k-points) on 16 vCPUs (Intel Xeon), summing to 6.0 min.", "Together these used 8.9 vCPU-hours."]}}